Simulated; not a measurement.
{"formula": "Si2CN4", "space_group": "Aea2", "property": "a dopant's or impurity's charge states, levels and formation energy", "of": {"defect": "H on N's site", "site": ["N", "8b", 0.0282, 0.0856, 0.0553]}, "series": ["Guests on N's site in Si2CN4 (Aea2)", "H on N's site in different crystals"], "results": {"r²SCAN": {"method": {"name": "r²SCAN supercell at one k-point, searched from several starting structures in PBEsol, corrected for its size, and set against HSE06's band edges, with the energies of the states that are stable or nearly so from a larger supercell of 168 atoms", "program": "VASP 6.6.1 for the supercells and the alignment of the band edges, and our DFT code for the host's permittivities, gap in HSE06 and competing phases, with our own scripts for the search, the relaxations and the size correction", "known_error": "As it's run here, against 16 measured levels of s and p elements on a site (12 in Si or Ge), this method was 0.09 eV off on average, or 7% of the gap (34% at worst), where guessing mid-gap is 31% off. That passed our mark. It gave no value for 2 more. The tests of the method as it's run here weren't blind: the calculation, and our rules for which values count, were refined after results on those cases had been seen, though nothing was fitted to them. Formation energies were checked only for 8 interstitial 3d metals in Si, and were 0.43 eV (16%) from measured ones on average, and mostly too low.", "formation_energies": "They are VASP's, all lowered by 0.07 eV, which is our DFT code's difference from it on single points at a charge of 0, each with its own elements. That is because VASP's PAW files here are lighter."}, "values": {"host_band_gap_in_HSE06_eV": 5.77, "stable_charges": [2, 0, -2, -3], "transition_levels": [{"charges": "+2/0", "above_valence_band_eV": 1.11, "below_conduction_band_eV": 4.66}, {"charges": "0/-2", "above_valence_band_eV": 4.67, "below_conduction_band_eV": 1.11}, {"charges": "-2/-3", "above_valence_band_eV": 5.4, "below_conduction_band_eV": 0.37}], "formation_energy_with_fermi_level_at_valence_band_top_eV": {"+2": 0.8, "+1": 2.4, "0": 3.03, "-1": 7.88, "-2": 12.36, "-3": 17.76, "-4": 23.9}, "formation_energy_with_fermi_level_in_mid_gap_eV": 3.03, "growth_for_these_energies": {"chemical_potentials_from_elements_at_0_K_eV": {"H": -0.71, "N": 0.0}, "in_equilibrium_with": ["the phases into which the crystal would decompose, in its place", "H₂ gas at 1000 K and 1 bar"]}, "unpaired_electrons": {"+2": 0, "0": 0, "-2": 0, "-3": 1}, "capture_of_a_carrier": {"charge_before": 2, "captures": "electron", "zero_phonon_line_eV": 4.17, "relaxation_energy_eV": 1.82, "mean_phonon_energy_meV": 101, "huang_rhys_factor": null, "classical_barrier_to_nonradiative_capture_eV": 0.76, "emission_peak_if_radiative_eV": 2.35, "emission_width_at_300_K_eV": 1.03}}, "bader_charges": {"method": "Bader's partition of r²SCAN's density in our DFT code, on VASP's structures and spins, in units of e. They are usually much smaller than formal charges.", "by_the_cell's_charge": {"+2": {"guest": 0.38, "atom_that_it_replaces": -1.81, "nearest_neighbours": [{"element": "C", "count": 1, "mean_charge": 1.08, "in_the_perfect_crystal": 1.94}]}, "0": {"guest": -0.7, "atom_that_it_replaces": -1.81, "nearest_neighbours": [{"element": "Si", "count": 1, "mean_charge": 3.12, "in_the_perfect_crystal": 3.25}]}, "−2": {"guest": 0.03, "atom_that_it_replaces": -1.81, "nearest_neighbours": [{"element": "C", "count": 1, "mean_charge": 0.78, "in_the_perfect_crystal": 1.94}]}, "−3": {"guest": -0.72, "atom_that_it_replaces": -1.81, "nearest_neighbours": [{"element": "Si", "count": 1, "mean_charge": 2.95, "in_the_perfect_crystal": 3.25}]}}}, "second_code": {"method": "Our DFT code repeated the stable states in r²SCAN as single points on VASP's structures and spins, with its own PAW files and its own energies of the elements. It then searched each for a lower electronic state, with the spin free and the atoms held. The structures, the band edges, any change in a larger supercell and any hydrogen-like estimate are taken from the first calculation, so those aren't checked.", "levels_above_valence_band": {"(+2/0)": {"VASP_eV": 1.11, "dft_eV": 1.15, "difference_as_percent_of_the_gap": 0.6}, "(0/−2)": {"VASP_eV": 4.67, "dft_eV": 4.68, "difference_as_percent_of_the_gap": 0.2}, "(−2/−3)": {"VASP_eV": 5.4, "dft_eV": 5.43, "difference_as_percent_of_the_gap": 0.5}}, "formation_energy_from_the_elements_in_mid_gap": {"VASP_eV": 2.38, "dft_eV": 2.32, "difference_as_percent": -2.9}, "search_by_charge": {"+2": "It found no state more than 0.05 eV lower.", "0": "It found no state more than 0.05 eV lower.", "−2": "It found no state more than 0.05 eV lower.", "−3": "It found no state more than 0.05 eV lower."}}, "g0w0": {"method": "Our DFT code ran G₀W₀ from r²SCAN, without spin–orbit coupling, on the host's own cell, with a k-mesh of 3×3×3, and on the defect's closed shells, with the supercell's 84 sites and one k-point. A closed shell's quasiparticle gives the level with the atoms held, and our own code corrects that for the cell's size, taking its charge as a point. VASP's energy of the relaxation that follows is added where an electron leaves, and subtracted where one arrives. A level that takes several electrons at once is the mean of its steps. These levels weren't converged in the cell's size or checked against measurements, and a d or f level can depend strongly on the functional from which G₀W₀ starts.", "host's_gap_eV": 7.07, "levels": {"(0/−2)": {"r²SCAN's_level_as_percent_of_HSE06's_gap": 81, "no_value_in_G₀W₀": "Some of the charge went to a band."}, "(−2/−3)": {"r²SCAN's_level_as_percent_of_HSE06's_gap": 94, "G₀W₀'s_level_above_its_valence_band_eV": 6.17, "as_percent_of_its_gap": 87, "steps": [{"from_charge": -2, "to_charge": -3, "G₀W₀'s_level_with_the_atoms_held_eV": 7.02, "r²SCAN's_relaxation_energy_eV": 0.9, "change_in_a_larger_supercell_eV": 0.04}]}}}}, "HSE06": {"method": {"name": "HSE06 supercell at one k-point, with the atoms relaxed from where r²SCAN left them after a search in PBEsol, and also from where the other hybrid did, and corrected for its size, with r²SCAN's changes of energy in a larger supercell of 168 atoms", "program": "Our DFT code, after the semilocal runs in VASP 6.6.1, with our own scripts for the search, the relaxations and the size correction", "known_error": "As it's run here, against 18 measured levels of s and p elements on a site (13 in Si or Ge), this method was 0.08 eV off on average, or 9% of the gap (36% at worst), and mostly too high, where guessing mid-gap is 32% off. That passed our mark. The tests of the method as it's run here weren't blind: the calculation, and our rules for which values count, were refined after results on those cases had been seen, though nothing was fitted to them."}, "values": {"host_band_gap_eV": 5.78, "stable_charges": [2, 0, -2, -3], "transition_levels": [{"charges": "+2/0", "above_valence_band_eV": 1.14, "below_conduction_band_eV": 4.64}, {"charges": "0/-2", "above_valence_band_eV": 4.63, "below_conduction_band_eV": 1.16}, {"charges": "-2/-3", "above_valence_band_eV": 5.64, "below_conduction_band_eV": 0.14}]}}, "DD-RSH-CAM": {"method": {"name": "DD-RSH-CAM supercell at one k-point, with the atoms relaxed from where r²SCAN left them after a search in PBEsol, and also from where the other hybrid did, and corrected for its size, with r²SCAN's changes of energy in a larger supercell of 168 atoms", "program": "Our DFT code, after the semilocal runs in VASP 6.6.1, with our own scripts for the search, the relaxations and the size correction", "known_error": "As it's run here, against 16 measured levels of s and p elements on a site (13 in Si or Ge), this method was 0.10 eV off on average, or 10% of the gap (42% at worst), and mostly too high, where guessing mid-gap is 31% off. That passed our mark. It gave no value for 2 more. The tests of the method as it's run here weren't blind: the calculation, and our rules for which values count, were refined after results on those cases had been seen, though nothing was fitted to them."}, "values": {"host_band_gap_eV": 7.46, "stable_charges": [2, 0, -2, -3, -4], "transition_levels": [{"charges": "+2/0", "above_valence_band_eV": 2.04, "below_conduction_band_eV": 5.42}, {"charges": "0/-2", "above_valence_band_eV": 5.79, "below_conduction_band_eV": 1.67}, {"charges": "-2/-3", "above_valence_band_eV": 7.14, "below_conduction_band_eV": 0.32}, {"charges": "-3/-4", "above_valence_band_eV": 7.16, "below_conduction_band_eV": 0.3}], "capture_of_a_carrier": {"charge_before": -3, "captures": "hole", "zero_phonon_line_eV": 7.14, "relaxation_energy_eV": 2.08, "mean_phonon_energy_meV": null, "huang_rhys_factor": null, "classical_barrier_to_nonradiative_capture_eV": null, "emission_peak_if_radiative_eV": 5.07, "emission_width_at_300_K_eV": null}}}}, "agreement": "The functionals r²SCAN, HSE06 and DD-RSH-CAM agree that this defect can turn positive (a donor level) or negative (an acceptor level), but not on its charges: in r²SCAN and HSE06 it is stable at a charge of +2, 0, −2 and −3; in DD-RSH-CAM at +2, 0, −2, −3 and −4. A level counts here however deep it is, and needn't dope the crystal. Of the levels that can be compared, (+2/0) differs most: r²SCAN, HSE06 and DD-RSH-CAM put it 19%, 20% and 27% of the way up their gaps, and differ by 8% of the gap. These results aren't independent: the hybrids start from r²SCAN's structures and spins, or from each other's, and try no other charge, and r²SCAN takes HSE06's band edges.", "formation_energy_from_the_elements_in_mid_gap": {"about": "The guest comes from its element at 0 K, and any atom that it replaces returns to its own, so no compound limits their chemical potentials. The Fermi level is in the middle of HSE06's gap, and each method has its own lowest charge there. The elements have r²SCAN's structures and magnetic orders in each method, but for weak moments and moves worth under 0.05 eV, and any change that r²SCAN found in a larger supercell is added in each. Unless it's noted otherwise, the r²SCAN and rev-vdW-DF2 values are VASP's, shifted by our DFT code's difference from it on single points in r²SCAN. The HSE06 value comes from the same code and supercells as its levels, with no dispersion forces. The rev-vdW-DF2 value comes from single points in VASP on r²SCAN's structures and spins, at each charge within 0.5 eV of the lowest in r²SCAN. HSE06's and rev-vdW-DF2's formation energies haven't been checked against measurements.", "r²SCAN": {"program": "VASP, shifted towards our DFT code", "charge": 0, "energy_eV": 2.32}, "HSE06": {"program": "our DFT code", "charge": 0, "energy_eV": 2.21, "by_charge_with_fermi_level_at_valence_band_top_eV": {"+2": -0.08, "0": 2.21, "−2": 11.46, "−3": 17.1}}, "rev-vdW-DF2": {"program": "VASP, shifted towards our DFT code", "charge": 0, "energy_eV": 2.25}, "agreement": {"on_the_sign": "they agree", "spread_eV": 0.11, "spread_as_percent_of_the_mean_size": 5}}, "explaining_quantities": {"about": "These are for the first supercell, and the charges that came out stable, except those whose energy is only an estimate. Each functional relaxes from the last one's structure, and stops once it's predicted to gain under 8 meV more (16 in r²SCAN, after its first step), so distances may be a few hundredths of an Å off its own minimum, or still the last one's. One k-point can split bonds that should be equal, by as much as 6% for a soft centre in a narrow gap, and so a splitting of that size doesn't show a real distortion. A guest's move off its site may be false too. Orbitals are Kohn–Sham ones at the supercell's one k-point, which misses the band edges, and count from that functional's own valence-band top with no correction for the cell's charge, so they aren't transition levels. The nearest atoms needn't all be bonded.", "host_band_edges_on_r²SCAN's_structure_with_the_mean_potentials_aligned": {"r²SCAN": {"valence_band_top_eV": 0.0, "conduction_band_bottom_eV": 4.94}, "HSE06": {"valence_band_top_eV": -0.61, "conduction_band_bottom_eV": 5.17}}, "host_static_permittivity_in_r²SCAN_principal_values": [5.0, 5.1, 8.9], "r²SCAN": {"moments_and_shares": "within VASP's atomic spheres", "nearest_atoms_of_the_replaced_atom_Å": {"C": [1.21]}, "by_charge": {"+2": {"nearest_atoms_Å": {"C": [1.11]}, "guest_off_its_site_Å": 1.47, "largest_move_of_a_host_atom_Å": 0.71, "the_cell's_moment_μB": 0, "highest_filled_orbital": {"eV": -0.09, "percent_on_the_guest": 0}, "lowest_empty_orbital": {"eV": 2.9, "percent_on_the_guest": 4}}, "0": {"nearest_atoms_Å": {"Si": [1.45]}, "guest_off_its_site_Å": 0.32, "largest_move_of_a_host_atom_Å": 1.09, "the_cell's_moment_μB": 0, "highest_filled_orbital": {"eV": -0.04, "percent_on_the_guest": 1}, "lowest_empty_orbital": {"eV": 5.01, "percent_on_the_guest": 0}}, "-2": {"nearest_atoms_Å": {"C": [1.1]}, "guest_off_its_site_Å": 1.64, "largest_move_of_a_host_atom_Å": 1.62, "the_cell's_moment_μB": 0, "highest_filled_orbital": {"eV": 2.37, "percent_on_the_guest": 2}, "lowest_empty_orbital": {"eV": 3.77, "percent_on_the_guest": 1}}, "-3": {"nearest_atoms_Å": {"Si": [1.47]}, "guest_off_its_site_Å": 0.96, "largest_move_of_a_host_atom_Å": 1.34, "the_cell's_moment_μB": 1, "moment_on_the_guest_μB": 0.0, "highest_filled_orbital": {"eV": 2.89, "percent_on_the_guest": 0}, "lowest_empty_orbital": {"eV": 3.98, "percent_on_the_guest": 0}}}}, "HSE06": {"moments_and_shares": "Hirshfeld's and Voronoi's, in our DFT code", "nearest_atoms_of_the_replaced_atom_Å": {"C": [1.2]}, "by_charge": {"+2": {"nearest_atoms_Å": {"C": [1.1]}, "guest_off_its_site_Å": 1.42, "largest_move_of_a_host_atom_Å": 0.7, "the_cell's_moment_μB": 0, "highest_filled_orbital": {"eV": -0.1, "percent_on_the_guest": 0}, "lowest_empty_orbital": {"eV": 4.0, "percent_on_the_guest": 14}}, "0": {"nearest_atoms_Å": {"Si": [1.46]}, "guest_off_its_site_Å": 0.31, "largest_move_of_a_host_atom_Å": 1.09, "the_cell's_moment_μB": 0, "highest_filled_orbital": {"eV": -0.06, "percent_on_the_guest": 1}, "lowest_empty_orbital": {"eV": 5.94, "percent_on_the_guest": 1}}, "-2": {"nearest_atoms_Å": {"C": [1.1]}, "guest_off_its_site_Å": 1.63, "largest_move_of_a_host_atom_Å": 1.62, "the_cell's_moment_μB": 0, "highest_filled_orbital": {"eV": 2.53, "percent_on_the_guest": 7}, "lowest_empty_orbital": {"eV": 4.81, "percent_on_the_guest": 5}}, "-3": {"nearest_atoms_Å": {"Si": [1.48]}, "guest_off_its_site_Å": 0.97, "largest_move_of_a_host_atom_Å": 1.34, "the_cell's_moment_μB": 1, "moment_on_the_guest_μB": 0.0, "highest_filled_orbital": {"eV": 3.11, "percent_on_the_guest": 0}, "lowest_empty_orbital": {"eV": 4.9, "percent_on_the_guest": 1}}}}, "DD-RSH-CAM": {"moments_and_shares": "Hirshfeld's and Voronoi's, in our DFT code", "nearest_atoms_of_the_replaced_atom_Å": {"C": [1.19]}, "by_charge": {"+2": {"nearest_atoms_Å": {"C": [1.08]}, "guest_off_its_site_Å": 1.39, "largest_move_of_a_host_atom_Å": 0.74, "the_cell's_moment_μB": 0, "highest_filled_orbital": {"eV": -0.1, "percent_on_the_guest": 0}, "lowest_empty_orbital": {"eV": 5.74, "percent_on_the_guest": 17}}, "0": {"nearest_atoms_Å": {"Si": [1.45]}, "guest_off_its_site_Å": 0.35, "largest_move_of_a_host_atom_Å": 1.09, "the_cell's_moment_μB": 0, "highest_filled_orbital": {"eV": -0.07, "percent_on_the_guest": 1}, "lowest_empty_orbital": {"eV": 7.61, "percent_on_the_guest": 0}}, "-2": {"nearest_atoms_Å": {"C": [1.09]}, "guest_off_its_site_Å": 1.57, "largest_move_of_a_host_atom_Å": 1.61, "the_cell's_moment_μB": 0, "highest_filled_orbital": {"eV": 2.92, "percent_on_the_guest": 8}, "lowest_empty_orbital": {"eV": 6.53, "percent_on_the_guest": 5}}, "-3": {"nearest_atoms_Å": {"Si": [1.47]}, "guest_off_its_site_Å": 0.96, "largest_move_of_a_host_atom_Å": 1.34, "the_cell's_moment_μB": 1, "moment_on_the_guest_μB": 0.0, "highest_filled_orbital": {"eV": 3.36, "percent_on_the_guest": 0}, "lowest_empty_orbital": {"eV": 6.62, "percent_on_the_guest": 1}}, "-4": {"nearest_atoms_Å": {"Si": [1.49]}, "guest_off_its_site_Å": 0.94, "largest_move_of_a_host_atom_Å": 1.32, "the_cell's_moment_μB": 0, "highest_filled_orbital": {"eV": 4.16, "percent_on_the_guest": 0}, "lowest_empty_orbital": {"eV": 7.57, "percent_on_the_guest": 0}}}}}, "structure": {"host": {"relaxed_in": "r²SCAN", "relaxed_by": "our DFT code", "cell": {"a": 5.467, "b": 13.926, "c": 4.85}, "sites": [["Si", "8b", 0.097, 0.2023, 0], ["C", "4a", 0, 0, 0.0491], ["N", "8b", 0.0282, 0.0856, 0.0553], ["N", "8b", 0.1257, 0.228, 0.6543]], "starting_structure": "a calculated one from the Materials Project"}, "defect_in_r²SCAN": {"supercell_vectors_Å": [[10.935, 0.0, 0.0], [5.467, -6.963, -7.274], [5.467, 6.963, -7.274]], "the_16_nearest_atoms_from_the_guest_by_charge_Å": {"+2": [["C", -0.59, -0.81, 0.48], ["N", 1.27, 0.55, -1.22], ["N", -1.1, -1.79, 0.81], ["C", 1.7, -0.59, -1.4], ["N", -0.33, 2.69, -0.91], ["Si", -0.37, 2.86, 0.73], ["Si", 1.2, 2.2, -1.65], ["N", 2.01, -1.74, -1.43], ["N", 1.06, 2.67, 1.52], ["N", 1.52, 0.58, 3.27], ["C", 1.69, -0.61, 3.36], ["N", -0.9, 0.61, -3.77], ["Si", -1.58, -3.58, 0.75], ["C", -1.05, -0.59, -3.81], ["N", -1.73, 3.26, 1.55], ["C", -3.71, -0.61, -1.41]], "0": [["Si", 0.28, 1.42, -0.11], ["C", -0.3, -1.83, 1.18], ["N", 0.43, 1.84, -1.77], ["N", 1.78, 1.79, 0.66], ["N", -0.96, 2.35, 0.67], ["N", -0.46, -2.69, 0.38], ["N", 2.21, -0.24, -2.16], ["Si", 1.95, 1.4, 2.33], ["Si", 1.92, 1.39, -2.51], ["N", 2.4, -0.21, 2.59], ["N", 0.43, 1.72, 3.08], ["C", 2.44, -1.42, -2.26], ["Si", -0.8, 2.69, 2.34], ["Si", -2.48, 2.7, -0.08], ["N", -2.32, 2.37, -1.76], ["Si", -0.81, 2.76, -2.52]], "-2": [["C", -0.03, -0.98, -0.5], ["N", 0.66, -1.93, -0.01], ["C", -0.95, -0.96, -1.74], ["N", -1.46, 0.2, -2.08], ["Si", 1.97, 1.66, -0.01], ["N", -1.36, 0.31, 2.63], ["C", -1.28, -0.89, 2.59], ["N", -1.96, 2.27, 0.69], ["N", 0.78, 2.94, 0.67], ["Si", -0.72, 3.23, -0.08], ["N", -1.21, -2.1, -2.34], ["N", -0.6, 2.87, -1.75], ["Si", -1.79, 1.75, -2.44], ["Si", -1.78, 1.94, 2.36], ["N", -1.21, -2.1, 2.62], ["N", 2.16, 2.29, -1.73]], "-3": [["Si", 1.24, -0.04, -0.79], ["N", -0.37, 2.49, 0.32], ["N", 2.49, 0.93, 0.16], ["C", 1.48, -1.9, -1.13], ["N", 1.14, 0.94, -2.27], ["N", 0.7, -2.91, -0.63], ["Si", -1.77, 2.45, -0.5], ["Si", -0.17, 2.42, 1.94], ["N", 1.06, 1.32, 2.63], ["N", -2.38, -0.68, 2.04], ["Si", 2.53, 0.82, 1.87], ["N", -1.57, 1.88, -2.16], ["N", -2.99, 1.4, 0.24], ["Si", -2.8, 0.97, 1.9], ["Si", 0.0, 2.06, -2.86], ["C", -2.3, -1.88, 2.12]]}}}, "notes": {"on all the methods": ["Charges from +2 to −4 were calculated, in a supercell of 84 atoms whose images lie 10.9 Å apart. There, at one mean-value k-point, away from Γ, VASP relaxed 157 defect structures with PBEsol, and then, with r²SCAN, the best at each charge that the defect held. A relaxation stops, often at its first step in the second functional, once it is predicted to gain under 4 meV more in the first or 8 meV in the second (16 after its first step), and that gain is counted. One that runs out of steps may have up to 50 meV left. The size correction (after Kumagai and Oba) uses a static permittivity of 5.0 to 8.9 by axis. Of the structures in PBEsol, 72 began from random distortions on the reported site, at charges of +2, +1, 0, −1, −2 and −3. Where PBEsol left other forms near the best there, the lowest few were relaxed in r²SCAN too. Last, ten in PBEsol began from the best structure of a nearby charge. That stage, with its finds carried to nearby charges, lowered the first supercell's own state by 0.32 eV at −1, 0.80 eV at −2, 0.66 eV at −3 and 0.84 eV at −4. Since the first supercell's size can decide between close structures, five more of them, at charges of +2 and −3, were relaxed in r²SCAN in a larger one too. No clearly lower state came of that. Each of two sites of N had its own search through the charges. The numbers here are for the site N1, on which the defect costs least in r²SCAN, to within 0.05 eV, at a charge of 0.", "The levels on the other site are only for information, and are from r²SCAN's energies in the first supercell, counted from HSE06's valence-band top. On N2 it costs 2.00 eV more in mid-gap, and has (+2/0) at 1.69 eV; (0/−2) at 4.71 eV.", "Only the nearest neighbours are listed, so longer bonds may be left out.", "An element's sites are numbered in the order in which the structure lists them.", "Every value leaves out spin–orbit coupling, which in r²SCAN hardly changes the host's gap.", "The host was relaxed with its symmetry kept. On a coarser k-mesh that both codes took, VASP's gap with the supercell's PAW files differs from our DFT code's in HSE06 by +0.001 eV (+0.0%), and in DD-RSH-CAM by +0.026 eV (+0.4%).", "DD-RSH-CAM's share of exact exchange comes from the electronic permittivity in r²SCAN, and wasn't made self-consistent. Fitted to the screening in the random-phase approximation on r²SCAN's bands, its inverse range is 1.31 Å⁻¹.", "The search can still miss a lower structure. In 91 settled defects of a random sample, twelve further random starting structures at each charge that they held lowered the least energy at some Fermi level by over 0.1 eV in 11, in r²SCAN's first supercell. The median of those falls was 0.4 eV (17% of the gap), and the largest 1.9 eV. Counting unstable charges too, 27 of 424 states fell by over 0.1 eV. This record's values include no such further random structures.", "At a charge of −1, the stage with random starts replaced the search's earlier state, for a gain of under 0.5 eV. That earlier state didn't go on to any larger supercell or hybrid, where it could be the lower. ", "To scale any error here, 0.1 eV is 1.7% of this crystal's gap in HSE06. The tests and other runs of ours that the methods' notes cite mostly used earlier builds of the programs."], "on r²SCAN": ["Aligned by the mean electrostatic potential, HSE06's valence-band top lies 0.61 eV below r²SCAN's, and its conduction-band bottom 0.23 eV above r²SCAN's, whose gap is 4.94 eV with the supercell's settings. Unless it is said below, a deep level stays put while those edges move, so its depth changes by that edge's shift.", "With r²SCAN, VASP also relaxed the states that are stable or nearly so in a larger supercell, of 168 atoms whose images lie 13.9 Å apart, and corrected them likewise. That changed their energies by +0.09 eV at +2, +0.05 eV at +1, +0.02 eV at 0, +0.01 eV at −1, −0.04 eV at −2 and 0.00 eV at −3. The results include those changes, while the structures and the relaxation that follows a capture are the first cell's. Any other charge takes the change of the nearest one that was repeated. Counting from the valence-band top, the first cell alone gave (+2/0) at 1.15 eV; (0/−2) at 4.70 eV; (−2/−3) at 5.36 eV.", "The level (+2/0) takes more than one electron at once (negative U), and there the charge +1 lies 0.49 eV higher. The level (0/−2) takes more than one electron at once (negative U), and there the charge −1 lies 0.19 eV higher.", "At a charge of +2, it has 1 C at 1.11 Å, where N had 1 C at 1.20 Å and 1 Si at 1.69 Å (of which 1 Si is now 2.98 Å away), and lies 1.5 Å off the site, and one C atom has moved 0.7 Å off its site. At a charge of 0, it has 1 Si at 1.45 Å, where N had 1 C at 1.20 Å and 1 Si at 1.69 Å (of which 1 C is now 2.19 Å away), and lies 0.3 Å off the site, and one C atom has moved 1.1 Å away from the defect's site. At a charge of −2, it has 1 C at 1.10 Å, where N had 1 C at 1.20 Å and 1 Si at 1.69 Å (of which 1 Si is now 2.58 Å away), and lies 1.6 Å off the site, and one C atom has moved 1.6 Å off its site. At a charge of −3, with one unpaired electron and 69% of the atoms' spin on one C and one N, it has 1 Si at 1.47 Å, where N had 1 C at 1.20 Å and 1 Si at 1.69 Å (of which 1 C is now 2.66 Å away), and lies 1.0 Å off the site, and one C atom has moved 1.3 Å off its site.", "By these energies the crystal can't form from N₂ at 1000 K and 1 bar (−1.03 eV for N), so, of the growths that its competing phases allow, the one that needs the least of that gas is taken, whether or not it is the best. These energies put the crystal 82 meV per atom above its competing phases of other formulas, so it is taken as level with them, which narrows the chemical potentials' range or fixes them.", "At a charge of +2 the defect can capture an electron from the conduction-band bottom, which frees 4.17 eV. The atoms then move, by 4.9 amu^½ Å in mass-weighted distance, and give 1.82 eV to phonons, so the emission peaks at 2.35 eV. Of that relaxation, 0.24 eV is the correction for the cell's size, mostly for the ions' polarisation beyond it. The motion and its forces are only those within the cell. By the forces that set off that motion, the phonons' mean energy is 101 meV. That makes the band 1.01 eV wide at half its height in the cold, and 1.03 eV at 300 K. The two states' parabolas cross 0.76 eV up, which is the classical barrier to capture without light. Any error in HSE06's gap passes into these energies. This capture is at the level (+2/+1), 1.60 eV above the valence-band top and 4.17 eV below the conduction-band bottom. That isn't among the levels above, since the state at a charge of +1 misses being stable by 0.49 eV where it comes nearest. In that state, with one unpaired electron and 39% of the atoms' spin on one N, it has 1 C at 1.09 Å, where N had 1 C at 1.20 Å and 1 Si at 1.69 Å (of which 1 Si is now 2.93 Å away), and lies 1.9 Å off the site. Stiff modes rule the phonons' mean energy, and far softer ones the atoms' motion, so that Huang–Rhys factor can't be trusted. The electron is taken from its band's edge, though by this method it first traps itself in this crystal, by 1.38 eV, which would lower the zero-phonon line by as much. In our tests of an earlier version of this method in GaN, emission peaks were 0.15 to 0.9 eV too low, or 4 to 26% of its gap.", "At a charge of −4 at least one starting structure didn't settle, or moved atoms too far out for this cell, and is left out.", "No growth is in equilibrium with so unstable a crystal. ", "The size correction reaches 4.3 eV in the first supercell, so the energy at a charge of −3 and −4 is less sure. By this method, the last electron at a charge of −2 and −3 is bound hardly more deeply, if at all, than one that traps itself in the perfect crystal, which gains 1.38 eV with its self-interaction avoided. So it may belong or pass to the host, and those charges may not be stable. HSE06 often makes so wide a gap too narrow, by a few tenths of an eV or, in the widest, by over 2 eV, so levels may lie further from one edge or both than is given, and one just inside the true gap may be missed. The edges' error also passes into the formation energies of charged states, and of those with a shallow or localised carrier.", "The chemical potentials rest on energies at 0 K in r²SCAN, by our DFT code, of the elements, the host and any competing phases, each relaxed within its symmetry and searched for lower magnetic states in small cells. Those phases were picked from lists of known and predicted crystals by earlier calculations and learned potentials' estimates, so one may have been missed. Unmeasured cells that seem to be only the host with a little of the guest weren't counted."], "on HSE06": ["Our DFT code then relaxed the perfect cell and eight of the defect's structures in HSE06, on the same lattice. The perfect cell's atoms moved by up to 0.01 Å, which gained 0.07 eV, and the defect's structures were given the same moves beforehand. The valence-band top and the gap of 5.78 eV are HSE06's by our DFT code for the crystal's own cell, whose atoms were relaxed likewise, but on a k-mesh and with its symmetry kept. That widened the gap by 0.01 eV.", "At each structure's end our DFT code searched for a lower electronic state, with the net spin free. The atoms were held in that search, so it can miss a state that is lower only once they have moved. For the states that count it found none more than 0.03 eV lower.", "At a charge of −4 the defect was also relaxed from the structure and spin that it has in DD-RSH-CAM, which gave no clearly lower state that it holds tightly.", "With r²SCAN, VASP also relaxed the states that are stable or nearly so in a larger supercell, of 168 atoms whose images lie 13.9 Å apart, and corrected them likewise. That changed their energies by +0.09 eV at +2, +0.05 eV at +1, +0.02 eV at 0, +0.01 eV at −1, −0.04 eV at −2 and 0.00 eV at −3. HSE06 wasn't run in that cell, and its energies at those charges are given the same changes. Any other charge takes the change of the nearest one that was repeated.", "As the Fermi level rises through the gap, the defect's charge goes from +2 to 0, then −2, then −3. (+2/0) lies 1.14 eV above the valence-band top and 4.64 eV below the conduction-band bottom. It takes more than one electron at once (negative U), and there the charge +1 lies 0.67 eV higher. (0/−2) lies 4.63 eV above the valence-band top and 1.16 eV below the conduction-band bottom. It takes more than one electron at once (negative U), and there the charge −1 lies 0.40 eV higher. (−2/−3) lies 5.64 eV above the valence-band top and 0.14 eV below the conduction-band bottom.", "Counting from the valence-band top, the study from r²SCAN's energies, in HSE06's gap of 5.77 eV on r²SCAN's structure, has (+2/0) at 1.12 eV; (0/−2) at 4.67 eV; (−2/−3) at 5.40 eV.", "At a charge of +2, it has 1 C at 1.10 Å, where N had 1 C at 1.20 Å and 1 Si at 1.69 Å (of which 1 Si is now 3.00 Å away), and lies 1.4 Å off the site. At a charge of 0, it has 1 Si at 1.46 Å, where N had 1 C at 1.20 Å and 1 Si at 1.69 Å (of which 1 C is now 2.18 Å away), and lies 0.3 Å off the site, and one C atom has moved 1.1 Å away from the defect's site. At a charge of −2, it has 1 C at 1.10 Å, where N had 1 C at 1.20 Å and 1 Si at 1.69 Å (of which 1 Si is now 2.57 Å away), and lies 1.6 Å off the site, and one C atom has moved 1.6 Å off its site. At a charge of −3, with one unpaired electron and 56% of the atoms' spin on one C and one N, it has 1 Si at 1.48 Å, where N had 1 C at 1.20 Å and 1 Si at 1.69 Å (of which 1 C is now 2.67 Å away), and lies 1.0 Å off the site, and one C atom has moved 1.3 Å off its site.", "The defect's own relaxation in HSE06 gained 0.03 eV at +2, 0.02 eV at +1, 0.02 eV at 0, 0.01 eV at −1, 0.02 eV at −2, 0.02 eV at −3 and 0.03 eV at −4.", "The following capture's numbers are only for information, and aren't settled, since one of its two states isn't counted as stable. At a charge of −2 the defect can capture a hole from the valence-band top, which frees 4.22 eV. The atoms then rearrange, by 8.8 amu^½ Å in mass-weighted distance, and give 1.30 eV to phonons, so the emission peaks at 2.92 eV. Of that relaxation, 0.21 eV is the correction for the cell's size, mostly for the ions' polarisation beyond it. The motion and its forces are only those within the cell. An atom moves by 1.5 Å or more, even to the nearest copy of the final structure. Any error in HSE06's gap passes into these energies. So this capture's relaxation probably includes a step from one well to another, which one pair of parabolas doesn't describe, and no phonon energy, Huang–Rhys factor, barrier or width is given. This capture is at the level (−1/−2), 4.22 eV above the valence-band top and 1.56 eV below the conduction-band bottom. That isn't among the levels above, since the state at a charge of −1 misses being stable by 0.40 eV where it comes nearest. In that state, with one unpaired electron and 63% of the atoms' spin on one C and one N, it has 1 C at 1.10 Å, where N had 1 C at 1.20 Å and 1 Si at 1.69 Å (of which 1 Si is now 2.40 Å away), and lies 1.5 Å off the site.", "At a charge of −4 at least one starting structure didn't settle, or moved atoms too far out for this cell, and is left out. That near the conduction-band bottom, and at so high a charge, (−2/−3) may not lie in the gap at all, given the error of the correction for the cell's size.", "In the study in r²SCAN, the last electron at a charge of −2 and −3 is bound hardly more deeply, if at all, than one that traps itself in the perfect crystal, which gains 1.38 eV with its self-interaction avoided. So it may belong or pass to the host, and those charges may not be stable. HSE06 often makes so wide a gap too narrow, by a few tenths of an eV or, in the widest, by over 2 eV, so levels may lie further from one edge or both than is given, and one just inside the true gap may be missed."], "on DD-RSH-CAM": ["Our DFT code then relaxed the perfect cell and eight of the defect's structures in DD-RSH-CAM, on the same lattice. The perfect cell's atoms moved by up to 0.05 Å, which gained 0.36 eV, and the defect's structures were given the same moves beforehand. The valence-band top and the gap of 7.46 eV are DD-RSH-CAM's by our DFT code for the crystal's own cell, whose atoms were relaxed likewise, but on a k-mesh and with its symmetry kept. That widened the gap by 0.04 eV. DD-RSH-CAM's share of exact exchange falls from 100% at short range to 30% at long range, which is the inverse of the crystal's electronic permittivity, and is half way between at 0.4 Å.", "At each structure's end our DFT code searched for a lower electronic state, with the net spin free. The atoms were held in that search, so it can miss a state that is lower only once they have moved. For the states that count it found none more than 0.03 eV lower.", "At a charge of −4 the defect was also relaxed from the structure and spin that it has in HSE06, which gave no clearly lower state that it holds tightly.", "With r²SCAN, VASP also relaxed the states that are stable or nearly so in a larger supercell, of 168 atoms whose images lie 13.9 Å apart, and corrected them likewise. That changed their energies by +0.09 eV at +2, +0.05 eV at +1, +0.02 eV at 0, +0.01 eV at −1, −0.04 eV at −2 and 0.00 eV at −3. DD-RSH-CAM wasn't run in that cell, and its energies at those charges are given the same changes. Any other charge takes the change of the nearest one that was repeated.", "As the Fermi level rises through the gap, the defect's charge goes from +2 to 0, then −2, then −3, then −4. (+2/0) lies 2.04 eV above the valence-band top and 5.42 eV below the conduction-band bottom. It takes more than one electron at once (negative U), and there the charge +1 lies 0.82 eV higher. (0/−2) lies 5.79 eV above the valence-band top and 1.67 eV below the conduction-band bottom. It takes more than one electron at once (negative U), and there the charge −1 lies 1.02 eV higher. (−2/−3) lies 7.14 eV above the valence-band top and 0.32 eV below the conduction-band bottom. (−3/−4) lies 7.16 eV above the valence-band top and 0.30 eV below the conduction-band bottom.", "Counting from the valence-band top, the study from r²SCAN's energies, in HSE06's gap of 5.8 eV, has (+2/0) at 1.12 eV; (0/−2) at 4.67 eV; (−2/−3) at 5.40 eV. That puts (+2/0) 4.66 eV, (0/−2) 1.11 eV and (−2/−3) 0.37 eV below HSE06's conduction-band bottom.", "At a charge of +2, it has 1 C at 1.08 Å, where N had 1 C at 1.19 Å and 1 Si at 1.69 Å (of which 1 Si is now 3.11 Å away), and lies 1.4 Å off the site, and one C atom has moved 0.7 Å away from the defect's site. At a charge of 0, it has 1 Si at 1.45 Å, where N had 1 C at 1.19 Å and 1 Si at 1.69 Å (of which 1 C is now 2.26 Å away), and lies 0.4 Å off the site, and one C atom has moved 1.1 Å away from the defect's site. At a charge of −2, it has 1 C at 1.09 Å, where N had 1 C at 1.19 Å and 1 Si at 1.69 Å (of which 1 Si is now 2.58 Å away), and lies 1.6 Å off the site, and one C atom has moved 1.6 Å away from the defect's site. At a charge of −3, with one unpaired electron and 58% of the atoms' spin on one C and one N, it has 1 Si at 1.47 Å, where N had 1 C at 1.19 Å and 1 Si at 1.69 Å (of which 1 C is now 2.66 Å away), and lies 1.0 Å off the site, and one C atom has moved 1.3 Å off its site. At a charge of −4, it has 1 Si at 1.49 Å, where N had 1 C at 1.19 Å and 1 Si at 1.69 Å (of which 1 C is now 2.64 Å away), and lies 0.9 Å off the site, and one C atom has moved 1.3 Å off its site.", "The defect's own relaxation in DD-RSH-CAM gained 0.16 eV at +2, 0.25 eV at +1, 0.09 eV at 0, 0.07 eV at −1, 0.11 eV at −2, 0.20 eV at −3 and 0.23 eV at −4.", "At a charge of −3 the defect can capture a hole from the valence-band top, which frees 7.14 eV. The atoms then rearrange, by 13.5 amu^½ Å in mass-weighted distance, and give 2.08 eV to phonons, so the emission peaks at 5.07 eV. Of that relaxation, 0.09 eV is the correction for the cell's size, mostly for the ions' polarisation beyond it. The motion and its forces are only those within the cell. An atom moves by 1.5 Å or more, even to the nearest copy of the final structure. Any error in DD-RSH-CAM's gap passes into these energies. So this capture's relaxation probably includes a step from one well to another, which one pair of parabolas doesn't describe, and no phonon energy, Huang–Rhys factor, barrier or width is given. This hybrid's light, as it's calculated here, wasn't checked against measurement.", "At a charge of −4 at least one starting structure didn't settle, or moved atoms too far out for this cell, and is left out. That near the conduction-band bottom, and at so high a charge, (−3/−4) may not lie in the gap at all, given the error of the correction for the cell's size.", "The charge −3 is stable by only 0.01 eV, which is within this method's error, so it may not be stable at all. In the study in r²SCAN, the last electron at a charge of −2, −3 and −4 is bound hardly more deeply, if at all, than one that traps itself in the perfect crystal, which gains 1.38 eV with its self-interaction avoided. So it may belong or pass to the host, and those charges may not be stable."]}, "run_times": ["HSE06 single point, with a search for lower states, in our DFT code, 2 runs (84 atoms): 262 to 288 s each on 8 vCPUs (AMD EPYC).", "HSE06 relaxation, with a search for lower states, in our DFT code, 9 runs (84 atoms): 236 to 2,541 s each on 8 vCPUs (AMD EPYC, Intel Xeon).", "HSE06 band edges of the host in our DFT code (14 atoms): 15 s on 16 vCPUs (AMD EPYC).", "HSE06 relaxation of the host's own cell in our DFT code (14 atoms): 46 s on 8 vCPUs (Intel Xeon).", "HSE06 band edges of the host in our DFT code (14 atoms): 40 s on 8 vCPUs (AMD EPYC).", "DD-RSH-CAM single point, with a search for lower states, in our DFT code, 2 runs (84 atoms): 125 to 283 s each on 8 vCPUs (AMD EPYC).", "DD-RSH-CAM relaxation, with a search for lower states, in our DFT code, 10 runs (84 atoms): 471 to 4,608 s each on 8 vCPUs (AMD EPYC, Intel Xeon).", "DD-RSH-CAM band edges of the host in our DFT code (14 atoms): 22 s on 16 vCPUs (AMD EPYC).", "DD-RSH-CAM relaxation of the host's own cell in our DFT code (14 atoms): 86 s on 8 vCPUs (AMD EPYC).", "DD-RSH-CAM band edges of the host in our DFT code (14 atoms): 120 s on 8 vCPUs (Intel Xeon).", "HSE06 single point of a reference in our DFT code, 2 runs (2 atoms): 5 to 8 s each on 8 vCPUs (AMD EPYC).", "r²SCAN single point, with a search for lower states, in our DFT code, 5 runs (84 atoms): 35 to 206 s each on 8 vCPUs (AMD EPYC, Intel Xeon).", "r²SCAN single point of a reference in our DFT code, 2 runs (2 atoms): 3 to 4 s each on 8 vCPUs (AMD EPYC).", "G₀W₀ of the host in our DFT code (14 atoms): 20 s on 16 vCPUs (Intel Xeon).", "G₀W₀ of a doped supercell in our DFT code, 2 runs (84 atoms): 116 to 171 s each on 16 vCPUs (Intel Xeon)."]}